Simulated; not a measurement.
{"formula": "ScVO2(SeO3)2", "space_group": "P2_1/c", "property": "spin–orbit splittings at the band edges", "method": {"name": "r²SCAN with spin–orbit coupling", "program": "dft", "known_error": "In our tests on 11 semiconductors with no atom heavier than tellurium, r²SCAN's split-off energies were typically 5% under the measured ones (in Carrier and Wei, arXiv:cond-mat/0403409), while its gaps are usually too narrow, and its spin splittings have had only one test against measurement (Sakano et al., arXiv:1205.3005)."}, "notes": ["The bands, and so the gap, were made self-consistent with spin–orbit coupling, with no atom moved.", "The crystal has an inversion, which with time reversal keeps every level twofold, so no band's spins are split.", "Coordinates of k are in the reciprocal axes of the conventional cell.", "The remaining notes are on the crystal's structure and ground state.", "A real form can lie above another if it is made at high pressure or temperature. DFT can also misrank two forms, as r²SCAN puts rutile above anatase, and hcp Co above bcc.", "In our tests on thirteen oxides of pentavalent V, the gap in r²SCAN was from 13% narrower than the measured one to 30% wider, and more often wider."], "caution": "The crystal's structure or ground state is in some doubt; see the notes after the results.", "values": {"r²SCAN_gap_without_the_coupling_eV": 2.78, "r²SCAN_gap_with_the_coupling_eV": 2.78, "valence_top_at": "zone-boundary point k = (0.5, 0, 0)", "conduction_bottom_at": "near k = (0.33, 0, 0.17)", "valence_spin_splitting_meV": 0, "valence_spin_splitting_coefficient_α_eV_Å": 0, "conduction_spin_splitting_meV": 0, "conduction_spin_splitting_coefficient_α_eV_Å": 0}, "structure": {"cell": {"a": 6.621, "b": 15.919, "c": 6.683, "beta": 92.87}, "sites": [["Sc", "4e", 0.0584, 0.1983, 0.3555], ["V", "4e", 0.3314, 0.0166, 0.3152], ["Se", "4e", 0.0417, 0.1049, 0.851], ["Se", "4e", 0.4338, 0.684, 0.9731], ["O", "4e", 0.0247, 0.1766, 0.0361], ["O", "4e", 0.07, 0.1818, 0.6776], ["O", "4e", 0.1205, 0.0688, 0.3676], ["O", "4e", 0.2088, 0.5809, 0.6926], ["O", "4e", 0.2511, 0.6836, 0.1374], ["O", "4e", 0.37, 0.2177, 0.3828], ["O", "4e", 0.4242, 0.0618, 0.1301], ["O", "4e", 0.4956, 0.5723, 0.9694]], "relaxed_in": "r²SCAN", "starting_structure": "a measured one from the Crystallography Open Database"}, "ground_state": {"method": "r²SCAN", "program": "dft", "energy_above_hull_meV_per_atom": 7, "magnetic_order": "none"}, "notes_on_the_results": {"notes": ["Without the coupling, neither edge is a threefold level that lies clear of the other bands, so no split-off energy is given.", "The remaining notes are on the crystal's structure and ground state.", "The crystal lies 7 meV per atom above another structure of this formula, a measured one (COD 4336278) in space group P2_1/c too but with its atoms arranged differently."]}, "run_times": {"this_property": ["r²SCAN+SOC single point with band energies (48 atoms, 16 k-points, with a search for the band edges over many further k-points): 64 s on 16 vCPUs (AMD EPYC)."]}}